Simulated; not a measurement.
{"material": "amorphous SiO₂/largely crystalline HfO₂ with an oxide layer of 50% Ce and 50% Sr", "family": "dipole layers between amorphous silica and largely crystalline hafnia", "design": {"dopant": "Sr", "codopant": "Ce", "share": 50}, "added_cations_1e14_per_cm2": {"Ce": 3.63, "Sr": 3.63}, "method": "Learned potentials made this structure. NEP89 quenched the two films, and PET-MAD relaxed them, and then, with every mass set to 25 u, melted the middle of the stack at 5000 K, held it at 3200 K for 4.5 ps, cooled it to 1400 K in 9 ps and then to 100 K, and relaxed it. r²SCAN at 500 eV (PAW, Γ point, dipole correction) then relaxed it for up to 12 steps, towards 0.12 eV/Å. Atoms tagged 0 stayed where the potentials put them, and those tagged 2 moved as one body. The undoped stacks' and crystalline oxides' values were calculated beforehand in the DFT code, with the same PAW files. A threshold shift is the vacuum step of a blank, which is the same stack with a layer of HfO₂, less this stack's.", "check_against_measurements": "This method missed its check: for six elements, differences between mean shifts were 0.32 V off, where 0.25 was allowed and predicting no change gives 0.44. That supports a large change's direction, and not its size. The other quantities are unchecked. No measured shift was compared for Ce. Measured with Sr alone, in other stacks: the most negative of five caps of unknown dose (Kirsch et al., Applied Physics Letters, 2008), whose shifts were 0.25 to 0.6 V in size (Sivasubramani et al., VLSI Symposium 2007).", "limits": "There is no silicon channel, gate metal or fixed charge, and the layer was put at the interface by hand. The potentials have no explicit long-range electrostatics. PET-MAD's energies favour large dipoles more than r²SCAN's do, so it probably exaggerates differences between layers. The slab's free faces can set its gap. The melt's height is fixed by an assumed volume for each oxide, which the added thickness mostly repeats.", "note": "This is one small glass. Its step scatters from glass to glass by 0.6 to 1.2 V, depending on the layer, so only the mean of many is a prediction. A state's shares are as the DFT code divides it among the atoms, and another division would give other shares.", "zero_of_the_shifts": "The blank only adds HfO₂ to HfO₂, which should shift nothing, yet its vacuum step lies 0.26 ± 0.05 V from that of the stack with no layer, for an unknown cause. So the zero of these shifts is unsure by about that much, and those from the blank were mostly more negative than the measured ones.", "threshold_shift_of_all_cells_V": {"mean": -0.709, "standard_error": 0.071, "cells": 123, "mean_from_the_stack_with_no_layer": -0.44}, "r2SCAN": {"vacuum_step_hafnia_less_silica_eV": -0.656, "slab_gap_eV": 1.165, "highest_filled_state_shares": {"Si": 0.0, "O": 0.87, "Hf": 0.03, "Sr": 0.01, "Ce": 0.09}, "lowest_empty_state_shares": {"Si": 0.0, "O": 0.04, "Hf": 0.0, "Sr": 0.0, "Ce": 0.96}, "threshold_shift_V": -1.261, "largest_force_left_eV_per_angstrom": 0.289, "dopants": {"Ce": {"effective_coordination_number": 4.32, "oxygen_bond_angstrom": 2.185, "share_of_its_oxygens_on_Si": 0.37, "share_of_its_oxygens_on_Hf": 0.58}, "Sr": {"effective_coordination_number": 5.55, "oxygen_bond_angstrom": 2.56, "share_of_its_oxygens_on_Si": 0.56, "share_of_its_oxygens_on_Hf": 0.61}}, "Si_O_Si_bridges": 39, "oxygens_on_one_Si": 17, "O_O_bonds": 0}, "structure_from_the_learned_potentials": {"cell_angstrom": [10.5, 10.5, 29.0], "elements": "Si Si O O Si O Si O O O O O Si O O O Si O O O O Si O O Si O O O O O Si O O O O O O Si O O Si O O O Si O O O O O O Si O Si O O O Si O Si Si O Si Si Si Si Si O Si O Si O O O O Hf O Hf O O Hf O O Hf Hf Hf O Hf Hf O Hf O O O O O O O O Hf Hf O O O Hf Hf O Hf O O O O O Hf O O Hf Hf O O O Hf O O O O O Hf O O O Hf Hf O O O O Hf Hf Hf O O O O Sr O Ce O Sr O O O Ce O Sr Ce O Ce Sr O O O O O", "tags": "11101100101010010100111100111001100011101110011100100000011110100000011022212222111112112111122221212221221222112112221111211121112221221121212111111111111111111111", "positions_angstrom": [[1.942, 6.05, 15.696], [2.729, 5.918, 12.895], [9.64, 7.704, 9.792], [8.092, 8.083, 7.596], [0.229, 2.895, 8.916], [6.256, 8.037, 11.592], [3.524, 4.917, 7.622], [3.116, 3.634, 6.677], [1.359, 9.479, 9.725], [4.098, 6.416, 5.13], [0.854, 4.213, 9.624], [0.769, 2.7, 5.701], [10.446, 8.98, 10.488], [2.774, 8.664, 6.1], [2.64, 6.227, 7.263], [7.744, 1.581, 9.419], [5.498, 5.743, 5.762], [8.658, 5.158, 11.267], [1.29, 6.825, 5.174], [4.812, 10.078, 5.694], [3.685, 8.189, 9.852], [2.331, 4.198, 10.312], [1.633, 5.723, 14.076], [3.552, 0.253, 10.629], [6.309, 0.128, 5.888], [5.06, 5.32, 7.269], [6.302, 10.408, 12.866], [2.103, 5.194, 11.557], [3.398, 4.84, 9.24], [6.863, 2.955, 7.331], [2.055, 2.389, 6.657], [5.129, 1.934, 9.108], [0.349, 8.622, 11.996], [10.346, 6.828, 7.515], [1.585, 2.335, 8.215], [8.13, 5.674, 8.609], [9.329, 10.158, 10.415], [8.827, 1.177, 10.539], [3.048, 2.795, 10.692], [6.619, 6.899, 5.706], [8.327, 5.19, 16.393], [10.129, 2.061, 10.14], [6.658, 2.39, 13.962], [3.594, 10.123, 8.129], [2.75, 7.057, 5.869], [6.553, 9.325, 18.882], [6.096, 5.181, 10.224], [5.39, 1.973, 11.671], [6.418, 1.572, 5.129], [9.166, 7.465, 5.274], [8.657, 6.199, 17.655], [3.431, 10.082, 6.523], [10.021, 4.987, 5.764], [7.791, 7.989, 5.989], [2.642, 0.963, 6.159], [6.151, 4.342, 5.155], [6.517, 0.387, 7.473], [6.618, 1.487, 12.658], [1.976, 4.673, 16.555], [3.0, 9.607, 9.544], [4.299, 1.754, 10.516], [9.66, 3.036, 7.684], [7.65, 5.267, 10.116], [9.029, 7.041, 8.435], [10.364, 6.546, 5.904], [6.956, 3.012, 5.698], [6.589, 1.735, 8.359], [8.534, 3.008, 5.302], [9.867, 3.431, 6.109], [8.175, 5.998, 15.025], [6.622, 8.816, 13.011], [7.341, 9.453, 5.436], [6.028, 7.231, 23.865], [8.42, 8.98, 21.858], [3.22, 0.23, 23.812], [8.386, 2.172, 19.773], [5.699, 1.98, 22.054], [9.837, 0.226, 22.343], [6.027, 0.231, 23.865], [3.171, 8.981, 21.856], [10.425, 0.249, 17.705], [6.732, 1.68, 18.71], [1.854, 3.346, 19.133], [5.288, 0.318, 18.138], [0.551, 3.568, 17.504], [7.172, 8.98, 23.442], [1.311, 9.229, 17.976], [2.864, 1.748, 19.792], [4.586, 7.23, 22.338], [0.716, 6.978, 16.218], [2.776, 9.17, 19.532], [9.298, 8.83, 18.086], [1.852, 7.314, 19.452], [5.699, 5.48, 22.053], [3.17, 1.981, 21.856], [0.778, 0.227, 23.868], [3.17, 5.483, 21.856], [0.283, 5.368, 18.674], [8.468, 3.731, 23.817], [8.784, 5.489, 19.674], [1.924, 5.477, 23.443], [6.027, 3.731, 23.867], [0.448, 8.979, 22.055], [3.032, 9.667, 14.969], [7.173, 5.479, 23.444], [1.923, 1.978, 23.443], [5.551, 10.304, 16.247], [7.172, 1.979, 23.444], [0.778, 3.728, 23.871], [3.219, 3.73, 23.811], [9.709, 7.311, 20.189], [9.597, 2.114, 18.21], [8.42, 1.981, 21.859], [4.519, 8.488, 15.804], [9.266, 0.098, 16.216], [3.22, 7.23, 23.814], [9.836, 7.228, 22.344], [4.587, 3.731, 22.339], [4.138, 8.816, 18.018], [9.651, 3.718, 20.322], [4.687, 5.486, 18.297], [0.265, 7.406, 18.135], [0.448, 5.478, 22.056], [4.273, 5.436, 12.871], [5.99, 7.421, 16.73], [3.308, 0.805, 18.052], [0.447, 1.978, 22.058], [5.586, 7.374, 18.671], [1.136, 1.722, 16.769], [1.607, 0.28, 20.07], [0.78, 7.228, 23.868], [1.924, 8.977, 23.442], [9.836, 3.728, 22.344], [1.892, 0.923, 13.383], [8.469, 7.23, 23.818], [8.469, 0.229, 23.816], [4.369, 0.207, 20.199], [8.248, 8.842, 19.786], [4.587, 0.232, 22.34], [5.688, 3.706, 18.377], [5.698, 8.981, 22.052], [9.154, 0.225, 20.061], [8.42, 5.482, 21.858], [4.26, 7.316, 20.232], [9.518, 6.579, 13.042], [3.378, 6.772, 15.698], [3.155, 1.459, 15.68], [2.926, 7.492, 12.503], [8.021, 8.44, 15.896], [7.218, 6.979, 19.787], [4.954, 2.438, 17.051], [7.339, 4.046, 19.491], [2.278, 9.661, 12.917], [9.491, 4.04, 16.297], [7.765, 1.933, 16.037], [4.737, 6.768, 11.022], [4.37, 3.5, 20.065], [2.82, 5.375, 19.555], [5.42, 4.46, 14.765], [8.107, 1.55, 11.922], [5.538, 8.283, 14.106], [3.559, 2.946, 14.619], [8.111, 8.486, 13.45], [6.958, 4.321, 16.754]]}, "structure_after_r2SCAN": {"cell_angstrom": [10.5, 10.5, 29.0], "elements": "Si Si O O Si O Si O O O O O Si O O O Si O O O O Si O O Si O O O O O Si O O O O O O Si O O Si O O O Si O O O O O O Si O Si O O O Si O Si Si O Si Si Si Si Si O Si O Si O O O O Hf O Hf O O Hf O O Hf Hf Hf O Hf Hf O Hf O O O O O O O O Hf Hf O O O Hf Hf O Hf O O O O O Hf O O Hf Hf O O O Hf O O O O O Hf O O O Hf Hf O O O O Hf Hf Hf O O O O Sr O Ce O Sr O O O Ce O Sr Ce O Ce Sr O O O O O", "tags": "11101100101010010100111100111001100011101110011100100000011110100000011022212222111112112111122221212221221222112112221111211121112221221121212111111111111111111111", "positions_angstrom": [[2.193, 5.531, 15.648], [2.851, 5.669, 12.903], [9.659, 7.641, 9.802], [8.092, 8.083, 7.596], [0.233, 2.888, 8.912], [6.649, 8.132, 11.353], [3.524, 4.917, 7.622], [3.116, 3.634, 6.677], [1.359, 9.435, 9.611], [4.098, 6.416, 5.13], [0.863, 4.176, 9.66], [0.769, 2.7, 5.701], [10.495, 8.928, 10.437], [2.774, 8.664, 6.1], [2.64, 6.227, 7.263], [7.777, 1.548, 9.379], [5.498, 5.743, 5.762], [8.577, 5.054, 11.239], [1.29, 6.825, 5.174], [4.812, 10.078, 5.694], [3.686, 8.262, 10.102], [2.368, 4.168, 10.306], [1.851, 5.17, 14.063], [3.5, 0.283, 10.607], [6.309, 0.128, 5.888], [5.06, 5.32, 7.269], [6.554, 10.271, 13.0], [2.118, 5.161, 11.54], [3.392, 4.77, 9.206], [6.863, 2.955, 7.331], [2.055, 2.389, 6.657], [5.156, 1.946, 9.142], [0.443, 8.565, 11.929], [10.346, 6.828, 7.515], [1.585, 2.335, 8.215], [8.13, 5.674, 8.609], [9.362, 10.087, 10.355], [8.869, 1.107, 10.469], [3.121, 2.801, 10.752], [6.619, 6.899, 5.706], [8.645, 4.71, 16.219], [10.172, 1.99, 10.108], [6.817, 2.286, 13.919], [3.594, 10.123, 8.129], [2.75, 7.057, 5.869], [6.877, 8.711, 18.583], [6.033, 5.361, 10.241], [5.442, 1.743, 11.698], [6.418, 1.572, 5.129], [9.166, 7.465, 5.274], [8.939, 5.744, 17.467], [3.431, 10.082, 6.523], [10.021, 4.987, 5.764], [7.791, 7.989, 5.989], [2.642, 0.963, 6.159], [6.151, 4.342, 5.155], [6.517, 0.387, 7.473], [6.733, 1.357, 12.646], [2.274, 4.229, 16.622], [3.002, 9.605, 9.556], [4.324, 1.721, 10.543], [9.66, 3.036, 7.684], [7.581, 5.304, 10.099], [9.029, 7.041, 8.435], [10.364, 6.546, 5.904], [6.956, 3.012, 5.698], [6.589, 1.735, 8.359], [8.534, 3.008, 5.302], [9.867, 3.431, 6.109], [8.454, 5.521, 14.85], [6.894, 8.677, 12.894], [7.341, 9.453, 5.436], [6.314, 6.634, 23.663], [8.706, 8.382, 21.656], [3.506, -0.367, 23.61], [8.706, 1.555, 19.599], [5.984, 1.383, 21.852], [10.123, -0.371, 22.141], [6.313, -0.366, 23.663], [3.456, 8.384, 21.654], [10.842, -0.29, 17.418], [6.993, 1.068, 18.688], [2.124, 2.793, 19.031], [5.615, -0.227, 17.898], [0.778, 3.037, 17.44], [7.457, 8.382, 23.24], [1.669, 8.639, 17.756], [3.162, 1.164, 19.591], [4.872, 6.633, 22.136], [0.935, 6.451, 16.097], [3.097, 8.552, 19.343], [9.638, 8.377, 17.932], [2.141, 6.71, 19.276], [5.984, 4.882, 21.851], [3.456, 1.384, 21.654], [1.064, -0.37, 23.666], [3.456, 4.886, 21.654], [0.481, 4.815, 18.542], [8.754, 3.134, 23.615], [9.05, 4.917, 19.497], [2.209, 4.88, 23.241], [6.313, 3.134, 23.665], [0.734, 8.382, 21.853], [3.387, 9.424, 14.867], [7.458, 4.882, 23.241], [2.209, 1.381, 23.241], [6.058, 9.614, 16.047], [7.458, 1.382, 23.242], [1.064, 3.131, 23.669], [3.504, 3.133, 23.609], [9.963, 6.761, 19.99], [9.866, 1.484, 17.978], [8.705, 1.384, 21.657], [4.763, 8.055, 15.574], [9.731, -0.435, 15.9], [3.505, 6.633, 23.612], [10.121, 6.631, 22.141], [4.872, 3.134, 22.137], [4.434, 8.298, 17.754], [9.947, 3.115, 20.11], [5.011, 4.874, 18.082], [0.532, 6.876, 18.005], [0.733, 4.881, 21.854], [4.41, 5.271, 12.757], [6.173, 6.799, 16.378], [3.685, 0.418, 17.809], [0.733, 1.381, 21.856], [5.883, 6.8, 18.389], [1.498, 1.284, 16.618], [1.919, -0.323, 19.808], [1.065, 6.631, 23.666], [2.21, 8.38, 23.24], [10.121, 3.13, 22.142], [2.155, 0.813, 13.486], [8.754, 6.633, 23.616], [8.755, -0.368, 23.614], [4.652, -0.417, 19.962], [8.528, 8.289, 19.598], [4.873, -0.366, 22.138], [6.042, 3.095, 18.175], [5.984, 8.384, 21.85], [9.443, -0.358, 19.955], [8.705, 4.885, 21.656], [4.574, 6.75, 19.967], [9.751, 6.325, 12.912], [3.586, 6.346, 15.562], [3.522, 1.298, 15.504], [2.926, 7.291, 12.736], [8.273, 7.993, 15.886], [7.474, 6.402, 19.549], [5.534, 1.74, 16.802], [7.654, 3.452, 19.279], [2.31, 9.499, 12.982], [9.804, 3.556, 16.149], [8.097, 1.443, 15.774], [4.92, 6.968, 11.349], [4.668, 2.91, 19.83], [3.161, 4.778, 19.332], [5.807, 4.498, 14.682], [8.185, 1.448, 11.872], [5.606, 7.892, 13.618], [3.93, 2.946, 14.688], [8.29, 8.217, 13.472], [7.288, 3.833, 16.603]]}, "run_times": ["melt and quench of 2 cells with the learned potential PET-MAD, 64 runs (164 atoms): 2,319 to 6,924 s each on 4 vCPUs (AMD EPYC, Intel Xeon).", "r²SCAN relaxation, 128 runs (164 atoms): 512 to 8,379 s each on 16 vCPUs (AMD EPYC, Intel Xeon).", "HSE06 single point, 4 runs (164 atoms): 915 to 1,430 s each on 16 vCPUs (Intel Xeon)."]}